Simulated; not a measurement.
{"material": "amorphous SiO₂/largely crystalline HfO₂ with an oxide layer of 75% Pb and 25% V", "family": "dipole layers between amorphous silica and largely crystalline hafnia", "design": {"dopant": "Pb", "codopant": "V", "share": 25}, "added_cations_1e14_per_cm2": {"Pb": 5.44, "V": 1.81}, "method": "Learned potentials made this structure. NEP89 quenched the two films, and PET-MAD relaxed them, and then, with every mass set to 25 u, melted the middle of the stack at 5000 K, held it at 3200 K for 4.5 ps, cooled it to 1400 K in 9 ps and then to 100 K, and relaxed it. r²SCAN at 500 eV (PAW, Γ point, dipole correction) then relaxed it for up to 12 steps, towards 0.12 eV/Å. Atoms tagged 0 stayed where the potentials put them, and those tagged 2 moved as one body. The undoped stacks' and crystalline oxides' values were calculated beforehand in the DFT code, with the same PAW files. A threshold shift is the vacuum step of a blank, which is the same stack with a layer of HfO₂, less this stack's.", "check_against_measurements": "This method missed its check: for six elements, differences between mean shifts were 0.32 V off, where 0.25 was allowed and predicting no change gives 0.44. That supports a large change's direction, and not its size. The other quantities are unchecked. No measured shift was compared for Pb. No measured shift was compared for V.", "limits": "There is no silicon channel, gate metal or fixed charge, and the layer was put at the interface by hand. The potentials have no explicit long-range electrostatics. PET-MAD's energies favour large dipoles more than r²SCAN's do, so it probably exaggerates differences between layers. The slab's free faces can set its gap. The melt's height is fixed by an assumed volume for each oxide, which the added thickness mostly repeats.", "note": "This is one small glass. Its step scatters from glass to glass by 0.6 to 1.2 V, depending on the layer, so only the mean of many is a prediction. A state's shares are as the DFT code divides it among the atoms, and another division would give other shares.", "zero_of_the_shifts": "The blank only adds HfO₂ to HfO₂, which should shift nothing, yet its vacuum step lies 0.26 ± 0.05 V from that of the stack with no layer, for an unknown cause. So the zero of these shifts is unsure by about that much, and those from the blank were mostly more negative than the measured ones.", "threshold_shift_of_all_cells_V": {"mean": -0.784, "standard_error": 0.07, "cells": 127, "mean_from_the_stack_with_no_layer": -0.523}, "r2SCAN": {"vacuum_step_hafnia_less_silica_eV": -0.965, "slab_gap_eV": 3.068, "highest_filled_state_shares": {"O": 0.89, "Si": 0.01, "Hf": 0.03, "Pb": 0.06, "V": 0.01}, "lowest_empty_state_shares": {"O": 0.26, "Si": 0.01, "Hf": 0.01, "Pb": 0.03, "V": 0.69}, "threshold_shift_V": -0.812, "largest_force_left_eV_per_angstrom": 0.046, "dopants": {"Pb": {"effective_coordination_number": 3.63, "oxygen_bond_angstrom": 2.378, "share_of_its_oxygens_on_Si": 0.53, "share_of_its_oxygens_on_Hf": 0.42}, "V": {"effective_coordination_number": 4.06, "oxygen_bond_angstrom": 1.732, "share_of_its_oxygens_on_Si": 0.22, "share_of_its_oxygens_on_Hf": 0.56}}, "Si_O_Si_bridges": 43, "oxygens_on_one_Si": 10, "O_O_bonds": 0}, "structure_from_the_learned_potentials": {"cell_angstrom": [10.5, 10.5, 30.0], "elements": "O O Si O Si Si Si O O O O Si O O O O O O O Si O Si O Si O Si Si O O Si O Si O O O O O Si O O Si O Si Si O O Si O O O O Si Si O O O Si O Si O O O O O O O O Si O Si Si O O O O O Hf O O Hf Hf Hf O O Hf O O O O O Hf O O Hf Hf Hf Hf O O O O O Hf O Hf O O O Hf O O O O O O O Hf Hf Hf Hf Hf O Hf Hf O O O O O O Hf O O Hf O O O Hf O O Hf O O O Pb O O O Pb O Pb O O O Pb Pb O V Pb O V O O", "tags": "1010111001001001011010101001001001000011101110100000010011100111011000101121211111112112222112121211112112212112222211111121211111112111122111111111111111111111111", "positions_angstrom": [[3.656, 1.368, 9.994], [4.858, 1.587, 7.612], [4.958, 6.848, 9.508], [4.294, 5.002, 6.69], [0.749, 3.295, 11.133], [1.485, 1.855, 13.397], [2.49, 4.846, 14.087], [9.667, 4.363, 6.094], [8.791, 8.791, 8.238], [1.217, 1.846, 11.729], [9.619, 6.216, 7.758], [8.195, 3.984, 6.715], [4.175, 5.759, 10.412], [8.882, 0.385, 5.143], [7.023, 5.058, 6.359], [10.311, 3.11, 9.828], [2.601, 3.229, 5.878], [0.147, 1.494, 14.125], [7.883, 2.202, 10.614], [2.325, 1.642, 5.979], [9.853, 6.441, 20.177], [7.65, 1.052, 5.989], [1.79, 6.626, 11.129], [9.894, 7.629, 8.494], [4.464, 9.892, 12.076], [5.708, 5.776, 6.947], [1.197, 8.036, 6.218], [0.781, 8.513, 12.509], [0.794, 8.129, 7.816], [0.125, 5.529, 6.664], [5.564, 8.03, 10.432], [8.999, 10.402, 8.243], [2.305, 1.253, 7.582], [4.268, 6.242, 17.853], [0.942, 1.291, 5.236], [7.701, 0.554, 7.541], [5.988, 5.991, 8.534], [3.509, 1.893, 8.489], [6.82, 10.323, 10.919], [6.524, 8.502, 12.919], [2.871, 5.46, 11.327], [0.524, 9.231, 5.366], [5.908, 9.131, 11.619], [4.348, 0.498, 13.373], [9.72, 6.437, 12.31], [8.339, 3.732, 8.312], [9.035, 4.961, 12.302], [3.242, 3.494, 8.499], [4.696, 9.592, 7.055], [5.389, 7.23, 6.285], [7.774, 2.646, 5.936], [4.857, 0.524, 6.354], [4.173, 8.086, 6.963], [8.387, 4.734, 10.777], [3.883, 7.493, 8.456], [3.593, 0.827, 5.37], [8.705, 3.442, 9.857], [3.505, 5.149, 12.796], [0.347, 7.306, 11.536], [1.544, 5.079, 7.324], [6.196, 0.616, 5.456], [9.107, 8.58, 14.184], [2.682, 0.698, 13.363], [10.164, 7.619, 10.083], [0.556, 6.672, 5.597], [9.247, 0.28, 9.781], [2.113, 4.105, 10.842], [10.387, 0.167, 5.723], [2.803, 8.039, 6.102], [2.924, 4.26, 7.094], [8.258, 0.606, 11.05], [10.269, 0.291, 7.333], [5.045, 2.736, 21.535], [8.47, 0.905, 22.076], [6.082, 4.498, 23.033], [9.053, 7.604, 17.864], [1.807, 6.245, 24.01], [5.063, 6.149, 21.426], [2.05, 3.287, 13.842], [1.32, 5.964, 20.263], [5.589, 6.319, 19.314], [0.553, 7.681, 14.709], [5.543, 0.906, 18.534], [8.445, 8.088, 22.025], [9.492, 0.996, 23.788], [7.786, 2.718, 20.451], [9.893, 9.554, 19.873], [6.08, 0.998, 23.04], [8.278, 2.746, 24.135], [3.136, 7.996, 23.971], [6.97, 6.25, 22.415], [0.256, 4.099, 20.309], [3.164, 4.811, 15.536], [1.807, 9.742, 24.014], [4.048, 7.992, 22.083], [6.97, 2.747, 22.415], [1.806, 2.752, 20.035], [8.276, 6.24, 24.13], [7.442, 6.307, 20.464], [8.363, 1.538, 18.226], [4.695, 3.314, 17.49], [1.658, 7.94, 19.96], [9.494, 4.496, 23.775], [1.995, 2.968, 18.115], [3.144, 4.522, 17.478], [3.132, 0.994, 23.961], [0.055, 2.738, 23.072], [1.844, 7.786, 16.236], [6.97, 9.748, 22.418], [8.444, 4.568, 22.068], [2.568, 6.311, 22.094], [8.276, 9.742, 24.141], [0.054, 6.244, 23.074], [0.054, 9.742, 23.083], [6.08, 7.998, 23.042], [0.767, 4.491, 24.848], [4.032, 4.433, 22.111], [4.022, 1.041, 22.102], [5.441, 9.546, 19.258], [8.712, 4.642, 19.968], [6.48, 2.702, 18.136], [4.226, 7.96, 19.965], [9.492, 7.996, 23.784], [8.589, 8.024, 19.808], [3.134, 4.498, 23.96], [1.438, 6.03, 13.94], [6.645, 7.974, 18.819], [2.56, 9.628, 22.087], [3.028, 4.494, 20.263], [7.254, 6.152, 16.335], [2.693, 7.884, 17.979], [5.041, 9.809, 21.445], [0.767, 0.996, 24.857], [8.874, 0.9, 20.006], [7.358, 9.875, 20.318], [0.587, 9.744, 14.951], [2.969, 0.984, 20.322], [1.806, 2.743, 24.008], [0.766, 7.99, 24.855], [7.198, 3.025, 16.304], [1.43, 9.96, 20.151], [6.565, 4.533, 19.061], [9.087, 4.769, 17.959], [2.584, 2.763, 22.157], [5.256, 2.8, 11.027], [4.841, 10.416, 14.768], [9.898, 6.269, 15.645], [8.995, 0.306, 12.413], [3.587, 0.638, 16.902], [8.501, 0.377, 15.255], [2.194, 10.149, 11.068], [0.344, 1.317, 20.226], [10.338, 3.954, 12.282], [2.006, 9.852, 18.312], [6.737, 8.952, 15.089], [6.312, 4.53, 14.899], [8.032, 4.633, 13.462], [8.827, 6.184, 16.938], [9.364, 2.362, 16.272], [5.061, 1.868, 12.927], [9.624, 10.233, 14.163], [4.383, 9.1, 17.584], [1.786, 5.926, 18.349]]}, "structure_after_r2SCAN": {"cell_angstrom": [10.5, 10.5, 30.0], "elements": "O O Si O Si Si Si O O O O Si O O O O O O O Si O Si O Si O Si Si O O Si O Si O O O O O Si O O Si O Si Si O O Si O O O O Si Si O O O Si O Si O O O O O O O O Si O Si Si O O O O O Hf O O Hf Hf Hf O O Hf O O O O O Hf O O Hf Hf Hf Hf O O O O O Hf O Hf O O O Hf O O O O O O O Hf Hf Hf Hf Hf O Hf Hf O O O O O O Hf O O Hf O O O Hf O O Hf O O O Pb O O O Pb O Pb O O O Pb Pb O V Pb O V O O", "tags": "1010111001001001011010101001001001000011101110100000010011100111011000101121211111112112222112121211112112212112222211111121211111112111122111111111111111111111111", "positions_angstrom": [[3.661, 1.362, 9.986], [4.858, 1.587, 7.612], [4.953, 6.832, 9.498], [4.294, 5.002, 6.69], [0.754, 3.252, 11.089], [1.497, 1.842, 13.342], [2.473, 4.847, 13.993], [9.667, 4.363, 6.094], [8.791, 8.791, 8.238], [1.182, 1.796, 11.685], [9.619, 6.216, 7.758], [8.195, 3.984, 6.715], [4.151, 5.722, 10.349], [8.882, 0.385, 5.143], [7.023, 5.058, 6.359], [10.3, 3.086, 9.794], [2.601, 3.229, 5.878], [0.166, 1.541, 14.107], [7.86, 2.177, 10.575], [2.325, 1.642, 5.979], [9.73, 6.588, 19.959], [7.65, 1.052, 5.989], [1.731, 6.533, 11.017], [9.894, 7.629, 8.494], [4.485, 9.879, 12.034], [5.708, 5.776, 6.947], [1.197, 8.036, 6.218], [0.814, 8.45, 12.446], [0.794, 8.129, 7.816], [0.125, 5.529, 6.664], [5.564, 7.998, 10.426], [8.999, 10.402, 8.243], [2.305, 1.253, 7.582], [4.153, 6.359, 17.679], [0.942, 1.291, 5.236], [7.701, 0.554, 7.541], [5.988, 5.991, 8.534], [3.509, 1.893, 8.489], [6.845, 10.271, 10.916], [6.491, 8.431, 12.912], [2.849, 5.412, 11.255], [0.524, 9.231, 5.366], [5.917, 9.09, 11.61], [4.357, 0.494, 13.308], [9.689, 6.421, 12.291], [8.339, 3.732, 8.312], [9.05, 4.924, 12.297], [3.242, 3.494, 8.499], [4.696, 9.592, 7.055], [5.389, 7.23, 6.285], [7.774, 2.646, 5.936], [4.857, 0.524, 6.354], [4.173, 8.086, 6.963], [8.378, 4.7, 10.783], [3.883, 7.493, 8.456], [3.593, 0.827, 5.37], [8.697, 3.421, 9.85], [3.501, 5.167, 12.722], [0.334, 7.244, 11.492], [1.544, 5.079, 7.324], [6.196, 0.616, 5.456], [9.071, 8.65, 14.117], [2.688, 0.679, 13.279], [10.127, 7.614, 10.077], [0.556, 6.672, 5.597], [9.262, 0.268, 9.781], [2.143, 4.019, 10.801], [10.387, 0.167, 5.723], [2.803, 8.039, 6.102], [2.924, 4.26, 7.094], [8.253, 0.597, 11.032], [10.269, 0.291, 7.333], [4.917, 2.876, 21.308], [8.337, 1.061, 21.856], [5.951, 4.637, 22.81], [8.96, 7.749, 17.63], [1.676, 6.383, 23.786], [4.936, 6.286, 21.212], [2.106, 3.268, 13.732], [1.196, 6.105, 20.069], [5.488, 6.454, 19.105], [0.539, 7.722, 14.55], [5.474, 1.014, 18.33], [8.326, 8.234, 21.803], [9.361, 1.134, 23.564], [7.617, 2.848, 20.213], [9.78, 9.691, 19.631], [5.95, 1.136, 22.817], [8.147, 2.884, 23.911], [3.006, 8.135, 23.748], [6.839, 6.389, 22.191], [0.12, 4.24, 20.125], [3.162, 4.832, 15.428], [1.676, 9.88, 23.79], [3.913, 8.132, 21.859], [6.84, 2.886, 22.192], [1.655, 2.877, 19.834], [8.145, 6.379, 23.907], [7.327, 6.467, 20.26], [8.309, 1.713, 18.027], [4.554, 3.418, 17.497], [1.545, 8.076, 19.814], [9.363, 4.635, 23.552], [1.787, 3.101, 17.915], [3.021, 4.618, 17.374], [3.002, 1.133, 23.738], [-0.075, 2.877, 22.848], [1.873, 7.823, 16.015], [6.84, 9.887, 22.195], [8.307, 4.696, 21.847], [2.449, 6.425, 21.883], [8.145, 9.881, 23.917], [-0.076, 6.382, 22.851], [-0.076, 9.88, 22.86], [5.949, 8.136, 22.818], [0.636, 4.63, 24.624], [3.902, 4.57, 21.889], [3.888, 1.18, 21.878], [5.338, 9.672, 19.054], [8.606, 4.8, 19.762], [6.388, 2.834, 18.005], [4.114, 8.098, 19.747], [9.362, 8.135, 23.56], [8.48, 8.168, 19.576], [3.004, 4.636, 23.736], [1.385, 5.99, 13.834], [6.538, 8.104, 18.59], [2.439, 9.78, 21.873], [2.906, 4.615, 20.019], [7.182, 6.312, 16.063], [2.61, 7.996, 17.792], [4.917, 9.944, 21.235], [0.636, 1.135, 24.633], [8.761, 1.026, 19.796], [7.245, 10.008, 20.106], [0.595, 9.772, 14.853], [2.852, 1.124, 20.086], [1.675, 2.882, 23.784], [0.635, 8.129, 24.632], [7.027, 3.164, 16.153], [1.313, 10.091, 19.925], [6.505, 4.709, 18.836], [8.991, 4.917, 17.748], [2.457, 2.902, 21.939], [5.248, 2.825, 10.987], [4.841, 10.437, 14.708], [9.861, 6.331, 15.48], [8.988, 0.371, 12.409], [3.518, 0.764, 16.72], [8.513, 0.448, 15.256], [2.214, 10.122, 11.033], [0.217, 1.442, 20.064], [10.373, 3.952, 12.231], [1.893, 9.955, 18.094], [6.747, 8.951, 15.061], [6.219, 4.652, 14.718], [8.088, 4.55, 13.479], [8.745, 6.316, 16.725], [9.243, 2.571, 16.073], [5.062, 1.866, 12.86], [9.608, 10.303, 14.148], [4.288, 9.22, 17.388], [1.66, 6.076, 18.168]]}, "run_times": ["melt and quench of 2 cells with the learned potential PET-MAD, 64 runs (163 atoms): 3,244 to 5,828 s each on 4 vCPUs (AMD EPYC, Intel Xeon).", "r²SCAN relaxation, 127 runs (163 atoms): 108 to 819 s each on 16 vCPUs (AMD EPYC, Intel Xeon).", "HSE06 single point, 4 runs (163 atoms): 756 to 891 s each on 16 vCPUs (AMD EPYC)."]}